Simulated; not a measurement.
{"guest": "Pt", "face": "Cu(100)", "about": "Pt in place of Cu, from the face inwards. That bears on whether it gathers at the face of a growing film of Cu, or is buried in it.", "method": "Plane-wave PAW DFT in VASP 6.6.1, with its usual datasets at 450 eV. rev-vdW-DF2 made the structures, from the proposals of the learned potential PET-MAD. RPBE, BEEF-vdW and r²SCAN+rVV10 are single points on those, with all lengths scaled to each one's own lattice. The face is an ideal one, in a small cell with no other defect, and energies are electronic unless they say otherwise. The slab is Cu63, 10.8 Å thick with its lowest 18 atoms held, in a cell of 0.59 nm² by 24.3 Å. Its k-mesh is 3×3 for structures and 7×7 for energies, which are extrapolated from a Gaussian smearing of 0.2 eV, and have a dipole correction. The slab's runs have no spin, and each state was tested for a magnet from one start in rev-vdW-DF2. Against rev-vdW-DF2's, lengths are +2.0% in RPBE, +1.6% in BEEF-vdW, -1.0% in r²SCAN+rVV10. The guest is counted from solid Pt, and the atom that it replaces from solid Cu.", "search": "One Cu atom was replaced in each of 4 of its planes. At each site, PET-MAD relaxed 32 starts up to 1.5 Å off the site, and DFT the lowest one or two that stayed within 2.4 Å of it and left the other atoms on theirs. Any structure in which whole planes of the film had slid was set aside, even if lower, since these values are for the unfaulted film. The guest may be lower between the atoms, on top of the face, or where a neighbour has filled the site, none of which is sought here, and nor is any barrier.", "known_errors": ["Our check against measurements, mostly quoted ones, had only lone atoms in pure metals, with no halogen and only two on a lattice site. It added the interstitials' zero-point energies. For the deepest H's energy against the enthalpy of solution in the bulk, in 14 cases (H), rev-vdW-DF2 was off by a mean 0.11 eV (24% of their mean size), and by 21% in the changes between them, which met our mark. The first figure is 42% in RPBE, 52% in BEEF-vdW and 23% in r²SCAN+rVV10. For the face's state against the deepest, beside the enthalpy of segregation, in 15 cases (C, S, Si and H), rev-vdW-DF2 was off by a mean 0.29 eV (23% of their mean size), and by 56% in the changes between them, which missed our mark. The first figure is 25% in RPBE, 25% in BEEF-vdW and 30% in r²SCAN+rVV10. Those on a lattice site were off by 0.70 eV (50%) and 0.75 eV (79%), against measurements that we had marked beforehand as weak.", "In random samples, the differences between a case's states and tops moved by a mean 0.01 eV (1% of their mean size) and at most 0.10 eV, in 174 cases, with two more k-points each way in rev-vdW-DF2. Lone atoms' formation energies then moved by a mean 0.01 eV (1% of their mean size) and at most 0.14 eV, in 171 cases. The Bader charges' grid wasn't tested.", "Our DFT code, a second code with its own datasets, differed on the energies between states and tops by a mean 0.02 eV (1% of their mean size) and at most 0.14 eV, in 122 cases, and in r²SCAN+rVV10 by a mean 0.02 eV (1% of their mean size) and at most 0.15 eV, in 122 cases. It didn't repeat the formation energies.", "On lattice sites, a larger slab moved those differences in rev-vdW-DF2 by a mean 0.11 eV (13% of their mean size) and at most 0.53 eV, in 18 cases, and the formation energies by a mean 0.09 eV (5% of their mean size) and at most 0.59 eV, in 20 cases.", "Between the atoms, a larger slab moved those differences in rev-vdW-DF2 by a mean 0.08 eV (4% of their mean size) and at most 0.37 eV, in 9 cases, and the formation energies by a mean 0.05 eV (4% of their mean size) and at most 0.20 eV, in 9 cases.", "With three times the starts, on the same potential, 1 of 119 states and 1 of 15 tops were new or over 0.05 eV lower."], "sites": [{"site_under_the_outermost_atoms_Å": 0.0, "the_guest_lies": "in the site", "formation_energy_eV": {"rev-vdW-DF2": -0.33, "RPBE": -0.43, "BEEF-vdW": -0.39, "r²SCAN+rVV10": -0.49, "range": "0.16 eV, 39% of their mean size", "signs": "agree"}, "energy_over_that_at_5.4_Å_eV": {"rev-vdW-DF2": 0.22, "RPBE": 0.18, "BEEF-vdW": 0.2, "r²SCAN+rVV10": 0.12, "range": "0.10 eV, 56% of their mean size", "signs": "agree"}, "in_rev-vdW-DF2": {"move_off_the_site_Å": 0.1, "height_over_the_clean_face's_outermost_atoms_Å": 0.1, "nearest_neighbours_Å": {"Cu": [2.58, 2.58, 2.58, 2.58, 2.59, 2.59, 2.59, 2.59]}, "bader_charge_e": -0.59, "largest_move_of_a_film_atom_Å": 0.07, "it_and_its_neighbours_Å": "Pt 0.00 0.00 0.10; Cu 2.58 0.00 0.06; Cu 0.00 2.58 0.06; Cu 0.00 -2.58 0.06; Cu -2.58 0.00 0.06; Cu -1.28 -1.28 -1.74; Cu 1.29 -1.28 -1.74; Cu -1.28 1.29 -1.74; Cu 1.29 1.29 -1.74"}}, {"site_under_the_outermost_atoms_Å": 1.8, "the_guest_lies": "in the site", "formation_energy_eV": {"rev-vdW-DF2": -0.48, "RPBE": -0.54, "BEEF-vdW": -0.51, "r²SCAN+rVV10": -0.55, "range": "0.07 eV, 13% of their mean size", "signs": "agree"}, "energy_over_that_at_5.4_Å_eV": {"rev-vdW-DF2": 0.08, "RPBE": 0.06, "BEEF-vdW": 0.08, "r²SCAN+rVV10": 0.07, "range": "0.02 eV, of values near zero", "signs": "agree"}, "in_rev-vdW-DF2": {"move_off_the_site_Å": 0.07, "height_over_the_clean_face's_outermost_atoms_Å": -1.68, "nearest_neighbours_Å": {"Cu": [2.57, 2.57, 2.57, 2.57, 2.58, 2.58, 2.59, 2.59, 2.61, 2.61, 2.61, 2.61]}, "bader_charge_e": -0.62, "largest_move_of_a_film_atom_Å": 0.1, "it_and_its_neighbours_Å": "Pt 0.00 0.00 -1.68; Cu -1.31 -1.32 0.09; Cu -1.31 1.31 0.09; Cu 1.32 -1.31 0.09; Cu 1.31 1.32 0.09; Cu -2.58 0.00 -1.71; Cu 0.00 -2.58 -1.71; Cu 0.00 2.58 -1.71; Cu 2.59 0.00 -1.71; Cu -1.29 1.29 -3.55; Cu -1.29 -1.29 -3.55; Cu 1.29 1.29 -3.55; Cu 1.29 -1.29 -3.55"}}, {"site_under_the_outermost_atoms_Å": 3.6, "the_guest_lies": "in the site", "formation_energy_eV": {"rev-vdW-DF2": -0.55, "RPBE": -0.6, "BEEF-vdW": -0.58, "r²SCAN+rVV10": -0.61, "range": "0.06 eV, 10% of their mean size", "signs": "agree"}, "energy_over_that_at_5.4_Å_eV": {"rev-vdW-DF2": 0.01, "RPBE": 0.0, "BEEF-vdW": 0.01, "r²SCAN+rVV10": 0.01, "range": "0.01 eV, of values near zero", "signs": "too near zero to tell"}, "in_rev-vdW-DF2": {"move_off_the_site_Å": 0.03, "height_over_the_clean_face's_outermost_atoms_Å": -3.53, "nearest_neighbours_Å": {"Cu": [2.59, 2.59, 2.59, 2.59, 2.6, 2.6, 2.6, 2.6, 2.6, 2.6, 2.6, 2.6]}, "bader_charge_e": -0.64, "largest_move_of_a_film_atom_Å": 0.08, "it_and_its_neighbours_Å": "Pt 0.00 0.00 -3.53; Cu -2.59 0.00 -3.52; Cu 0.00 -2.59 -3.52; Cu 0.00 2.59 -3.52; Cu 2.59 0.00 -3.52; Cu 1.29 1.29 -5.37; Cu 1.29 -1.30 -5.37; Cu -1.30 1.29 -5.37; Cu -1.29 -1.29 -5.37; Cu 1.29 1.29 -1.67; Cu 1.29 -1.29 -1.67; Cu -1.29 1.29 -1.67; Cu -1.29 -1.29 -1.67"}}, {"site_under_the_outermost_atoms_Å": 5.4, "the_guest_lies": "in the site", "formation_energy_eV": {"rev-vdW-DF2": -0.56, "RPBE": -0.61, "BEEF-vdW": -0.59, "r²SCAN+rVV10": -0.62, "range": "0.06 eV, 10% of their mean size", "signs": "agree"}, "in_rev-vdW-DF2": {"move_off_the_site_Å": 0.03, "height_over_the_clean_face's_outermost_atoms_Å": -5.33, "nearest_neighbours_Å": {"Cu": [2.58, 2.58, 2.58, 2.58, 2.6, 2.6, 2.6, 2.6, 2.6, 2.6, 2.6, 2.6]}, "bader_charge_e": -0.64, "largest_move_of_a_film_atom_Å": 0.08, "it_and_its_neighbours_Å": "Pt 0.00 0.00 -5.33; Cu -2.58 0.00 -5.33; Cu 0.00 -2.58 -5.33; Cu 0.00 2.58 -5.33; Cu 2.58 0.00 -5.33; Cu 1.29 -1.29 -3.48; Cu -1.29 -1.29 -3.48; Cu 1.29 1.29 -3.48; Cu -1.29 1.29 -3.48; Cu 1.29 -1.29 -7.18; Cu 1.29 1.29 -7.18; Cu -1.29 -1.29 -7.18; Cu -1.29 1.29 -7.18"}}], "run_times": ["rev-vdW-DF2 single points on a crystal at several volumes in VASP, 2 runs (1 atoms): 353 to 406 s each on 16 vCPUs (AMD EPYC, Intel Xeon).", "RPBE single points on a crystal at several volumes in VASP, 2 runs (1 atoms): 21 to 24 s each on 16 vCPUs (AMD EPYC).", "BEEF-vdW single points on a crystal at several volumes in VASP, 2 runs (1 atoms): 333 to 467 s each on 16 vCPUs (AMD EPYC).", "r²SCAN+rVV10 single points on a crystal at several volumes in VASP, 2 runs (1 atoms): 81 to 132 s each on 16 vCPUs (AMD EPYC).", "a search with the learned potential PET-MAD, 5 runs (63 atoms): 49 to 70 s each on 16 vCPUs (AMD EPYC, Intel Xeon).", "rev-vdW-DF2 relaxation of a slab in VASP, with the learned potential PET-MAD choosing the steps, 8 runs (63 atoms): 699 to 1,018 s each on 16 vCPUs (AMD EPYC, Intel Xeon).", "rev-vdW-DF2 single point on a slab in VASP, with Bader's charges by critic2, 5 runs (63 atoms): 1,186 to 2,163 s each on 16 vCPUs (AMD EPYC, Intel Xeon).", "RPBE, BEEF-vdW and r²SCAN+rVV10 single points on a slab in VASP, 5 runs (63 atoms): 5,183 to 9,643 s each on 16 vCPUs (AMD EPYC, Intel Xeon).", "rev-vdW-DF2 test for spin in VASP, 5 runs (63 atoms): 1,417 to 1,944 s each on 16 vCPUs (AMD EPYC)."]}